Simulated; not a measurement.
{"material": "amorphous Ga₂O₃", "defect": "interstitial N", "method": "These results are calculated by density functional theory, in the hybrid HSE06 unless a key names another functional. The film is modelled by 6 periodic cells, with no surface, which were chosen from 8 for a low energy and a wide gap. First the learned potential PET-MAD-S 1.6 quenched them from the melt at about 50 K/ps, with springs to keep hot anions from pairing. r²SCAN then aged each by keeping whichever of over 100 local disturbances lowered it, and r²SCAN+rVV10 relaxed it to zero stress. Plain r²SCAN then relaxed its atoms once more. Each site is a random hollow of a cell. The film only relaxes about the defect, and isn't melted or annealed with it, so an impurity that was there during growth may be bonded otherwise. The search can move the defect by a bond or more, and to another place at each charge. Our plane-wave PAW DFT code relaxed each charge at fixed volume and spin, first in r²SCAN (500 eV) from distorted starts and from the neighbouring charges' structures, and then in HSE06 (450 eV) from the best of those, at the k-point (¼, ¼, ¼), with Γ too for the band edges. Spin–orbit coupling and zero-point motion are left out. Charged cells have Kumagai and Oba's correction, and vertical levels that of Gake et al., both in our own code, with the film's dielectric constants from perturbation theory in r²SCAN, at Γ in one to three of its cells.", "known_error": "In our tests, mostly on vacancies, H and main-group guests in oxides and nitrides, a site's thermodynamic level in HSE06 moved by 0.05 eV in VASP at the same structures (root mean square), by 0.2 in a cell four times as large, and by 0.2 with 60% more starts, which moved a mean of six sites by 0.1. Most hardly moved, and a few by 1 eV or more. Those starts moved HSE06's vertical levels by 0.4 eV, and formation energies in both HSE06 and r²SCAN by 0.2, apart from two sites in Si₃N₄. Where we compared them, HSE06's gaps of such cells lay from about 1.5 eV under measured ones (SiO₂ and AlN) to about 1 over (Nb₂O₅), so whether a level near an edge is in a real film's gap isn't settled.", "check_against_measurements": "In HSE06, eleven vertical levels in amorphous oxides were 0.9 eV from measured absorption, photoemission and detrapping energies (root mean square), which misses our bar of 0.6, though an absorption also has the attraction that these leave out. The error in a change was 1.2 eV, against 2.1 for predicting none. HSE06's thermodynamic levels in two silicate glasses failed against redox potentials in melts: under 80% of pairs were in order, and changes were worse than predicting none. A melt compensates each charge and these cells don't, and the errors follow the defect's charge, by about 1 eV for each unit.", "definitions": "A level is the Fermi level at which two relaxed charges are equal in energy, whatever barrier lies between them. A vertical level keeps the atoms of its first charge, and has no attraction between electron and hole. Each method's edges are its own highest filled and lowest empty levels of the same cell with nothing added. They can be tail states, and they and the film's own traps can lie on the miscoordinated atoms that a fast quench leaves. U is the level at which a charge gains an electron less that at which it loses one. It is given only at sites where every carrier is on or beside the defect, so its mean needn't be the difference of the mean levels. A carrier counts as spread if under about half of it lies in a sphere of 15 atoms' volume. So small a cell can't hold a shallow, hydrogen-like state. A state with no unpaired electron is spin-restricted. Each method has its own state of each charge, which is the lowest that it found, except that one with a spread carrier has to be 0.7 eV lower to count, and one with a carrier trapped elsewhere 0.5 eV. Charges that weren't tried can be lower, as the film itself can trap further carriers. A bond is any contact within 0.45 Å of the covalent radii's sum that no third atom bridges at over 80°. Formation energies have the Fermi level at the method's own valence edge, and exchange atoms with N₂ molecules. They leave out what the glass itself gained, where undoing the defect shows a gain. An atom's spin or share is that in its Voronoi cell.", "charges_tried": ["+1", "0", "−1", "−2", "−3"], "site": "1 of 6", "place_angstrom": [3.07, 9.15, 8.53], "the_host_cells_atoms_by_number_of_bonds_in_r2scan": {"Ga": {"4": 16, "5": 20, "6": 6}, "O": {"2": 1, "3": 50, "4": 12}}, "structure_before_relaxing_made_from_the_r2scan_host": {"lattice_angstrom": [[11.111, 0.098, 0.059], [0.102, 10.433, 0.263], [0.052, 0.265, 10.515]], "positions_angstrom": {"Ga1": [1.2, 8.9, 10.68], "Ga2": [6.72, 6.31, 1.29], "Ga3": [4.69, 10.46, 4.02], "Ga4": [2.4, 1.36, 5.32], "Ga5": [0.75, 6.71, 3.29], "Ga6": [3.93, 7.1, 3.35], "Ga7": [7.64, 6.76, 4.57], "Ga8": [7.87, 10.58, 6.47], "Ga9": [4.87, 10.24, 7.3], "Ga10": [8.64, 5.41, 9.49], "Ga11": [9.61, 8.95, 4.11], "Ga12": [8.02, 1.93, 9.23], "Ga13": [0.39, 2.63, 6.72], "Ga14": [7.77, 4.08, 3.4], "Ga15": [0.97, 6.97, 7.98], "Ga16": [3.79, 9.96, 0.9], "Ga17": [10.51, 0.43, 1.22], "Ga18": [8.23, 3.24, 6.55], "Ga19": [3.12, 8.26, 6.11], "Ga20": [4.16, 3.68, 3.56], "Ga21": [2.59, 4.76, 1.36], "Ga22": [6.22, 7.37, 7.66], "Ga23": [4.3, 7.14, -0.04], "Ga24": [2.93, 4.66, 9.01], "Ga25": [0.08, 9.61, 6.34], "Ga26": [8.02, 1.29, 3.11], "Ga27": [6.53, 9.09, 2.54], "Ga28": [5.93, 2.19, 5.08], "Ga29": [11.17, 5.56, 0.23], "Ga30": [2.01, 1.66, 2.13], "Ga31": [10.14, 5.52, 5.84], "Ga32": [9.03, 7.78, 7.33], "Ga33": [10.0, 10.26, 9.36], "Ga34": [2.04, 0.91, 8.44], "Ga35": [4.84, 1.81, 9.4], "Ga36": [6.63, 9.51, 9.96], "Ga37": [2.34, 5.07, 5.67], "Ga38": [6.11, 4.3, 9.17], "Ga39": [0.19, 2.93, 9.98], "Ga40": [1.76, 9.59, 3.54], "Ga41": [5.45, 4.99, 6.27], "Ga42": [9.3, 7.79, 1.32], "O43": [0.67, 5.65, 4.84], "O44": [8.42, 4.74, 5.06], "O45": [9.87, 1.63, 9.94], "O46": [1.35, 1.06, 3.73], "O47": [4.57, 8.45, 7.22], "O48": [9.44, 6.3, 0.33], "O49": [6.98, 5.29, 10.53], "O50": [6.32, 3.35, 6.48], "O51": [10.19, 9.11, 7.94], "O52": [9.38, 10.47, 2.79], "O53": [3.31, 0.21, 2.27], "O54": [7.96, 6.62, 8.27], "O55": [5.05, 6.97, 1.65], "O56": [0.92, 10.22, 9.39], "O57": [5.86, 0.36, 5.68], "O58": [6.41, 2.52, 10.02], "O59": [6.35, 0.44, 2.95], "O60": [6.27, 6.57, 5.77], "O61": [1.62, 4.32, 10.32], "O62": [8.36, 1.51, 7.41], "O63": [7.78, 8.47, 3.81], "O64": [10.22, 7.58, 2.89], "O65": [8.16, 10.44, 9.82], "O66": [10.25, 4.5, 9.85], "O67": [0.38, 8.89, 4.62], "O68": [3.64, 5.74, 10.38], "O69": [8.52, 2.85, 2.34], "O70": [0.92, 5.52, 1.83], "O71": [4.03, 4.3, 5.38], "O72": [4.33, 3.49, 8.84], "O73": [3.28, 6.74, 5.17], "O74": [3.1, 8.75, 10.64], "O75": [2.18, 5.53, 7.55], "O76": [7.44, 8.9, 7.27], "O77": [5.54, 0.32, 8.58], "O78": [3.28, 0.93, 7.07], "O79": [2.23, 7.81, 2.95], "O80": [1.09, 9.78, 1.73], "O81": [7.93, 3.86, 8.5], "O82": [5.6, 9.77, 0.94], "O83": [10.49, 6.39, 7.51], "O84": [9.42, 10.05, 5.62], "O85": [0.97, 7.19, 9.83], "O86": [3.13, 3.08, 2.04], "O87": [3.21, 1.14, 9.99], "O88": [0.48, 1.89, 1.13], "O89": [9.24, 7.21, 5.5], "O90": [3.11, 9.82, 5.07], "O91": [5.81, 7.92, 9.49], "O92": [5.99, 3.47, 3.66], "O93": [4.11, 1.82, 4.41], "O94": [7.49, 8.07, 1.14], "O95": [7.46, 5.83, 2.9], "O96": [3.5, 5.32, 2.93], "O97": [1.15, 2.55, 8.43], "O98": [0.75, 0.82, 6.42], "O99": [10.28, 9.09, 0.47], "O100": [5.37, 5.64, 8.01], "O101": [1.76, 3.19, 5.65], "O102": [7.83, 1.84, 4.92], "O103": [1.56, 8.43, 7.06], "O104": [5.03, 8.63, 3.61], "O105": [10.06, 3.75, 6.6], "N106": [3.07, 9.15, 8.53]}}, "gap_in_hse06_ev": 3.86, "gap_in_r2scan_ev": 2.68, "levels": [{"charges": "+1/0", "above_valence_edge_in_hse06_ev": 2.13, "below_conduction_edge_in_hse06_ev": 1.74, "above_valence_edge_in_r2scan_ev": 1.18}, {"charges": "0/−1", "above_valence_edge_in_hse06_ev": 2.25, "below_conduction_edge_in_hse06_ev": 1.62, "above_valence_edge_in_r2scan_ev": 1.39}, {"charges": "−1/−2", "above_valence_edge_in_hse06_ev": 3.97, "below_conduction_edge_in_hse06_ev": -0.1, "above_valence_edge_in_r2scan_ev": 2.86, "notes_on_hse06": ["Here it lies above the conduction edge, so charge −2 is at best metastable."]}, {"charges": "−2/−3", "above_valence_edge_in_hse06_ev": 2.91, "below_conduction_edge_in_hse06_ev": 0.96, "above_valence_edge_in_r2scan_ev": 2.22}, {"charges": "−1/−3", "above_valence_edge_in_hse06_ev": 3.44, "below_conduction_edge_in_hse06_ev": 0.43, "above_valence_edge_in_r2scan_ev": 2.54}], "vertical_levels": [{"from_charge": "0", "to_charge": "+1", "above_valence_edge_in_hse06_ev": 0.31, "below_conduction_edge_in_hse06_ev": 3.55}, {"from_charge": "0", "to_charge": "−1", "above_valence_edge_in_hse06_ev": 4.82, "below_conduction_edge_in_hse06_ev": -0.95, "notes_on_hse06": ["Here it lies within the conduction band."]}, {"from_charge": "−1", "to_charge": "0", "above_valence_edge_in_hse06_ev": 0.58, "below_conduction_edge_in_hse06_ev": 3.28}, {"from_charge": "−2", "to_charge": "−1", "above_valence_edge_in_hse06_ev": 0.45, "below_conduction_edge_in_hse06_ev": 3.41}, {"from_charge": "−2", "to_charge": "−3", "above_valence_edge_in_hse06_ev": 4.48, "below_conduction_edge_in_hse06_ev": -0.62, "notes_on_hse06": ["Here it lies within the conduction band."]}, {"from_charge": "−3", "to_charge": "−2", "above_valence_edge_in_hse06_ev": 0.95, "below_conduction_edge_in_hse06_ev": 2.91}], "u_by_charge_in_hse06_ev": {"0": 0.12, "−1": 1.72, "−2": -1.06}, "states_in_hse06": [{"charge": "+1", "unpaired_electrons": 0, "carriers": "on or beside the defect", "lowest_of_the_charges_tried_at_fermi_levels": "below 2.13 eV", "formation_energy_in_hse06_ev": 1.98, "formation_energy_in_r2scan_ev": 2.74, "correction_included_in_hse06_ev": 0.2, "bonds_of_the_added_N": "O at 1.42, O at 1.43, Ga at 2.01, Ga at 2.07 Å", "new_bonds_between_anions": ["O68–N106 at 1.42 Å", "O100–N106 at 1.43 Å"], "other_minima": [{"uncorrected_energy_over_this_in_hse06_ev": 0.14, "unpaired_electrons": 0}, {"uncorrected_energy_over_this_in_hse06_ev": 0.26, "unpaired_electrons": 2}], "unpaired_electrons_tried_in_either_method": [0, 2], "starts": {"HSE06": 3, "r²SCAN": 34}, "largest_force_ev_per_angstrom": 0.009, "relaxed_positions_of_atoms_that_moved_over_0.15_angstrom": {"Ga2": [6.6, 6.42, 1.46], "Ga6": [3.85, 7.11, 3.22], "Ga7": [7.44, 6.78, 4.77], "Ga10": [8.79, 5.46, 9.61], "Ga16": [3.92, 10.12, 0.77], "Ga18": [8.32, 3.1, 6.26], "Ga21": [2.58, 4.59, 1.49], "Ga23": [4.29, 7.25, -0.28], "Ga24": [2.77, 4.4, 8.72], "Ga29": [11.36, 5.64, 0.22], "Ga35": [4.78, 1.96, 8.99], "Ga38": [6.35, 4.24, 9.9], "Ga41": [5.31, 4.69, 6.67], "O44": [8.48, 4.6, 4.99], "O48": [9.66, 6.42, 0.24], "O49": [7.33, 5.38, 10.94], "O50": [6.42, 3.24, 6.52], "O55": [4.85, 6.95, 1.44], "O58": [6.25, 2.4, 10.01], "O60": [6.24, 6.3, 6.13], "O61": [1.9, 4.53, 10.33], "O63": [7.69, 8.47, 3.98], "O66": [10.46, 4.58, 9.84], "O68": [4.61, 4.85, 10.45], "O72": [4.13, 3.38, 8.04], "O73": [3.17, 6.75, 5.03], "O74": [3.17, 8.91, 10.51], "O75": [2.08, 5.53, 7.43], "O79": [2.13, 7.78, 2.83], "O81": [7.94, 3.87, 8.9], "O85": [1.16, 7.27, 9.82], "O86": [3.03, 2.99, 2.25], "O87": [3.27, 1.28, 9.86], "O89": [9.12, 7.11, 5.56], "O91": [5.92, 8.03, 9.46], "O95": [7.09, 5.87, 3.15], "O97": [1.23, 2.68, 8.45], "O100": [5.35, 5.62, 8.47], "N106": [4.24, 5.7, 9.38]}}, {"charge": "0", "unpaired_electrons": 1, "carriers": "on or beside the defect", "lowest_of_the_charges_tried_at_fermi_levels": "above 2.13 eV and below 2.25 eV", "formation_energy_in_hse06_ev": 4.11, "formation_energy_in_r2scan_ev": 3.92, "bonds_of_the_added_N": "O at 1.31, Ga at 1.91, Ga at 1.94 Å", "new_bonds_between_anions": ["O68–N106 at 1.32 Å"], "atoms_with_most_spin": [{"atom": "N106", "spin": 0.56}, {"atom": "O68", "spin": 0.36, "from_the_added_atom_angstrom": 1.3, "bonds": "N at 1.31, Ga at 1.97 Å"}], "other_minima": [{"uncorrected_energy_over_this_in_hse06_ev": 0.17, "unpaired_electrons": 1}, {"uncorrected_energy_over_this_in_hse06_ev": 2.18, "unpaired_electrons": 1, "carriers": "some spread over the cell"}], "unpaired_electrons_tried_in_either_method": [1, 3], "starts": {"HSE06": 3, "r²SCAN": 33}, "largest_force_ev_per_angstrom": 0.024, "relaxed_positions_of_atoms_that_moved_over_0.15_angstrom": {"Ga24": [2.52, 4.12, 8.72], "Ga35": [4.77, 1.91, 9.15], "Ga38": [6.14, 4.44, 9.35], "O48": [9.55, 6.42, 0.22], "O49": [7.21, 5.36, 10.6], "O58": [6.31, 2.6, 9.88], "O68": [4.63, 4.67, 10.6], "O72": [4.08, 3.36, 8.32], "O86": [2.99, 3.09, 2.19], "N106": [3.77, 5.66, 10.57]}}, {"charge": "−1", "unpaired_electrons": 0, "carriers": "on or beside the defect", "lowest_of_the_charges_tried_at_fermi_levels": "above 2.25 eV and below 3.44 eV", "formation_energy_in_hse06_ev": 6.35, "formation_energy_in_r2scan_ev": 5.31, "correction_included_in_hse06_ev": 0.08, "bonds_of_the_added_N": "O at 1.45, Ga at 1.87, Ga at 1.95, Ga at 1.95 Å", "new_bonds_between_anions": ["O68–N106 at 1.45 Å"], "unpaired_electrons_tried_in_either_method": [0, 2], "starts": {"HSE06": 1, "r²SCAN": 32}, "largest_force_ev_per_angstrom": 0.018, "relaxed_positions_of_atoms_that_moved_over_0.15_angstrom": {"Ga10": [8.77, 5.45, 9.4], "Ga35": [4.82, 1.9, 9.27], "Ga38": [6.11, 4.42, 9.43], "O48": [9.63, 6.44, 0.13], "O49": [7.36, 5.3, 10.59], "O55": [5.06, 7.13, 1.66], "O68": [4.96, 5.03, 10.84], "O72": [4.23, 3.45, 8.56], "O85": [1.13, 7.2, 9.82], "O86": [3.05, 3.1, 2.16], "N106": [3.74, 5.69, 10.44]}}, {"charge": "−2", "unpaired_electrons": 1, "carriers": "on or beside the defect", "formation_energy_in_hse06_ev": 10.32, "formation_energy_in_r2scan_ev": 8.17, "correction_included_in_hse06_ev": 0.38, "bonds_of_the_added_N": "Ga at 1.93, Ga at 1.95, Ga at 1.97 Å", "atoms_with_most_spin": [{"atom": "N106", "spin": 0.87}], "other_minima": [{"uncorrected_energy_over_this_in_hse06_ev": 0.23, "unpaired_electrons": 1}], "unpaired_electrons_tried_in_either_method": [1], "starts": {"HSE06": 2, "r²SCAN": 30}, "largest_force_ev_per_angstrom": 0.013, "relaxed_positions_of_atoms_that_moved_over_0.15_angstrom": {"Ga2": [6.45, 6.39, 1.21], "Ga12": [7.88, 2.0, 9.34], "Ga13": [0.68, 3.14, 6.75], "Ga14": [7.73, 4.17, 3.24], "Ga15": [1.12, 7.1, 8.06], "Ga18": [8.39, 3.11, 6.74], "Ga21": [2.72, 4.64, 1.33], "Ga23": [4.03, 6.98, -0.37], "Ga24": [2.73, 4.67, 8.77], "Ga31": [10.19, 5.64, 5.74], "Ga33": [9.88, 10.35, 9.38], "Ga34": [1.88, 0.84, 8.25], "Ga35": [4.66, 1.85, 9.22], "Ga37": [2.39, 5.04, 5.46], "Ga38": [5.58, 4.47, 9.58], "O44": [8.61, 5.02, 4.67], "O48": [9.37, 6.15, 0.52], "O50": [6.53, 3.39, 6.44], "O55": [4.78, 7.1, 1.46], "O57": [6.01, 0.42, 5.79], "O58": [6.17, 2.64, 9.95], "O60": [6.38, 6.52, 5.85], "O62": [8.43, 1.39, 7.52], "O65": [8.04, 10.54, 9.94], "O68": [4.17, 5.3, 10.62], "O72": [4.13, 3.49, 8.6], "O75": [1.69, 4.8, 7.2], "O81": [8.15, 3.71, 8.59], "O83": [10.67, 6.54, 7.43], "O85": [0.7, 7.31, 9.9], "O95": [7.04, 5.86, 2.87], "O99": [10.13, 9.12, 0.48], "O101": [1.79, 3.13, 5.29], "O103": [1.58, 8.58, 7.05], "O105": [10.09, 3.84, 6.45], "N106": [2.88, 6.59, 8.73]}}, {"charge": "−3", "unpaired_electrons": 0, "lowest_of_the_charges_tried_at_fermi_levels": "above 3.44 eV", "formation_energy_in_hse06_ev": 13.22, "formation_energy_in_r2scan_ev": 10.39, "correction_included_in_hse06_ev": 1.0, "bonds_of_the_added_N": "Ga at 1.84, Ga at 1.87, Ga at 1.93, Ga at 2.19 Å", "other_minima": [{"uncorrected_energy_over_this_in_hse06_ev": 0.25, "unpaired_electrons": 0}], "unpaired_electrons_tried_in_either_method": [0], "starts": {"HSE06": 2, "r²SCAN": 17}, "largest_force_ev_per_angstrom": 0.033, "relaxed_positions_of_atoms_that_moved_over_0.15_angstrom": {"Ga2": [6.46, 5.59, 1.74], "Ga8": [7.88, 10.48, 6.63], "Ga10": [8.52, 5.31, 9.52], "Ga14": [7.88, 3.91, 3.7], "Ga18": [8.24, 3.29, 6.76], "Ga20": [4.33, 3.89, 3.35], "Ga23": [4.49, 7.12, 0.15], "Ga24": [3.48, 5.11, 8.73], "Ga27": [6.47, 8.93, 2.52], "Ga35": [4.93, 1.78, 9.29], "Ga36": [6.72, 9.44, 10.08], "Ga38": [5.53, 4.16, 10.45], "Ga41": [5.46, 4.92, 6.13], "O44": [8.46, 4.78, 5.28], "O48": [9.46, 6.41, 0.1], "O50": [6.29, 3.31, 6.7], "O54": [7.86, 6.43, 8.15], "O55": [5.31, 7.03, 1.87], "O57": [6.0, 0.42, 5.75], "O58": [6.41, 2.38, 10.21], "O61": [1.53, 4.44, 10.29], "O66": [10.12, 4.43, 10.1], "O68": [5.53, 4.25, 12.32], "O72": [4.36, 3.48, 9.08], "O74": [3.13, 8.65, 10.83], "O81": [8.17, 3.69, 8.6], "O86": [2.96, 3.21, 2.17], "O87": [3.28, 1.07, 9.87], "O92": [6.05, 3.9, 4.21], "O94": [7.56, 8.31, 1.12], "O95": [7.75, 5.71, 3.0], "O96": [3.39, 5.48, 2.91], "O100": [4.95, 5.76, 7.73], "O102": [7.8, 2.07, 4.76], "N106": [3.93, 5.66, 10.45]}}]}